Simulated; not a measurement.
{"formula": "Na2MgSi5O12", "space_group": "P2/c", "property": "point defect", "of": {"defect": "Mg on Na's site", "site": ["Na", "2e", 0, 0.052, 0.25]}, "method": {"name": "r²SCAN supercell at one k-point, searched from several starting structures in PBEsol, corrected for its size, and set against HSE06's band edges", "program": "VASP 6.6.1, with our DFT code for the band edges and the permittivity, and pydefect 0.10.1 for the correction"}, "notes": ["Charges from +1 to −1 were calculated, in a supercell of 120 atoms whose images lie 10.1 Å apart. There, at one mean-value k-point, away from Γ, VASP relaxed twelve defect structures with PBEsol, and then, with r²SCAN, the best at each charge that the defect held. A relaxation stops, often at its first step in the second functional, once it is predicted to gain under 4 meV more in the first or 8 meV in the second, and that gain is counted. One that runs out of steps may have up to 50 meV left. The size correction (after Kumagai and Oba) uses a static permittivity of 6.5 to 7.7 by axis. Of two sites it is on the one that is lowest at a charge of +1, by 0.04 eV in PBEsol. Its other charges were started only there, and on another site its levels may differ.", "This Mg has its usual valence at a charge of +1, so at −1 the last electrons may be trapped on the host's atoms beside it, or lie in its own 3s shell. Only the nearest neighbours are listed, so longer bonds may be left out. HSE06 often makes so wide a gap too narrow, by a few tenths of an eV or, in the widest, by over 2 eV, so levels may lie further from one edge or both than is given, and one just inside the true gap may be missed. The edges' error also passes into the formation energies of charged states, and of those with a shallow or localised carrier.", "The remaining notes are on the crystal's structure and ground state.", "The gap in r²SCAN is typically 20 to 30% too narrow, by our tests."], "caution": "Some of these results are doubtful; see the notes after them.", "structure": {"cell": {"a": 5.272, "b": 8.629, "c": 9.236, "beta": 104.62}, "sites": [["Na", "2e", 0, 0.052, 0.25], ["Na", "2f", 0.5, 0.4571, 0.25], ["Mg", "2e", 0, 0.6553, 0.25], ["Si", "2f", 0.5, 0.8469, 0.25], ["Si", "4g", 0.1989, 0.3351, 0.4628], ["Si", "4g", 0.3182, 0.1515, 0.0448], ["O", "4g", 0.0854, 0.2472, 0.0924], ["O", "4g", 0.1929, 0.4942, 0.9018], ["O", "4g", 0.2606, 0.1558, 0.8621], ["O", "4g", 0.3004, 0.307, 0.6439], ["O", "4g", 0.3168, 0.0151, 0.6243], ["O", "4g", 0.3994, 0.2336, 0.3872]], "relaxed_in": "r²SCAN", "starting_structure": "a measured one from the Crystallography Open Database"}, "values": {"host_band_gap_eV": 7.0, "stable_charges": null, "transition_levels": [{"charges": "+1/0", "above_valence_band_eV": null, "below_conduction_band_eV": null}], "formation_energy_with_fermi_level_at_valence_band_top_eV": {"+1": -3.14, "0": null}, "formation_energy_with_fermi_level_in_mid_gap_eV": 0.36, "growth_for_these_energies": {"favours_the_defect": "most", "chemical_potentials_from_elements_at_0_K_eV": {"Mg": -1.75, "Na": -0.95}, "in_equilibrium_with": ["the phases into which the crystal would decompose, in its place", "elemental Si", "solid SiO₂ from the Materials Project", "solid Na₂Si₂O₅ from the Materials Project", "solid Na₂Mg₂Si₆O₁₅"]}, "opposite_growth": {"chemical_potentials_from_elements_at_0_K_eV": {"Mg": -5.18, "Na": -2.66}, "in_equilibrium_with": ["the phases into which the crystal would decompose, in its place", "O₂ gas at 1000 K and 1 bar", "solid SiO₂ from the Materials Project", "solid Na₂Si₂O₅ from the Materials Project", "solid Na₂Mg₂Si₆O₁₅"], "adds_to_formation_energy_eV": 1.72}}, "ground_state": {"method": "r²SCAN", "program": "our DFT code", "energy_above_hull_meV_per_atom": 13, "magnetic_order": "none"}, "notes_on_the_results": {"notes": ["Aligned by the mean electrostatic potential, HSE06's valence-band top lies 0.86 eV below r²SCAN's, and its conduction-band bottom 0.22 eV above r²SCAN's, whose gap is 5.92 eV with the supercell's settings. Unless it is said below, a deep level stays put while those edges move, so its depth changes by that edge's shift.", "The level (+1/0) isn't settled: at a charge of 0, the search for a trapped electron found only one that has at most a quarter of its orbital on any one atom, and whose depth this method can't give. Such a carrier can still be a small polaron that one atom shares with its neighbours. By r²SCAN or r²SCAN+rVV10, with the self-interaction taken out, most that we examined had over two thirds of their orbital on seven atoms.", "At a charge of +1, it has 8 O at 2.17 to 2.72 Å, where Na had 8 O at 2.33 to 2.67 Å. At a charge of −1, it has 7 O at 2.10 to 2.51 Å, where Na had 8 O at 2.33 to 2.67 Å (of which 1 O is now 2.88 Å away).", "These energies put the crystal 13 meV per atom above its competing phases of other formulas, which is within the functional's error, so it is taken as level with them, which narrows the chemical potentials' range or fixes them.", "At a charge of −1 the extra electrons spread widely from each of the search's usual starting structures that settled in PBEsol, whose conduction band lies too low. So four distorted starting structures were relaxed again at a k-point where that band lies 0.71 eV higher. The lowest structure that kept those electrons localised was relaxed in r²SCAN at the usual k-point, and kept them there too.", "These further numbers aren't settled. A state at a charge of 0 isn't counted, since a carrier might trap itself more deeply. If it is counted, then by r²SCAN's own states, at +1, 0 and −1, the metastable (+1/0) lies 0.24 eV below the conduction-band bottom. At a charge of 0 the search for a trapped electron found one that is bound by 1.40 eV, but only 24% of it lies on its leading atom. The distortion that traps the electron costs 3.09 eV, so that its light would peak at 2.51 eV.", "At a charge of −1, but for the move of the conduction-band bottom to HSE06's, electrons are bound hardly more deeply than in the perfect crystal, if at all, and may lie on the host. So that charge isn't counted. Whether a charge more negative than 0 is stable isn't known, since that turns on an energy that this method can't give.", "These numbers aren't settled, and are only for information. The charges that came out stable are +1 and −1. With the Fermi level at the valence-band top, the formation energy came out at 3.74 eV or less at a charge of 0 and 9.17 eV at −1. A bound isn't a run's energy, but that of the next charge with a weakly bound carrier added. Counted from the valence-band top, the runs put the level (+1/−1) at 6.16 eV.", "O₂ is taken as no richer than at 1000 K and 1 bar, and all else is at 0 K. With the Fermi level less than 3.14 eV above the valence-band top its energy is below zero, so it would form until it had pushed the Fermi level back."], "on_the_method": {"known_error": "This sort of defect wasn't checked systematically, but donors' levels deeper than 0.1 eV were 0.4 eV from measured ones on average, and anion vacancies' 0.6 eV; formation energies were 0.5 eV off for Schottky and Frenkel pairs, nearly all in halides, and a like calculation of neutral oxygen vacancies was 0.8 eV off."}}, "run_times": {"this_property": ["Our DFT code, r²SCAN single point (40 atoms, 24 k-points): 16 s on 4 vCPUs (AMD EPYC).", "Our DFT code, HSE06 single point with band energies (40 atoms, 16 k-points, bands at 1 k-point): 2.4 min on 16 vCPUs (Intel Xeon).", "Our DFT code, r²SCAN single point with band energies (40 atoms, 54 k-points, bands at 4 k-points): 10 s on 16 vCPUs (Intel Xeon).", "Our DFT code, r²SCAN DFPT Γ-point phonons, permittivity and Born charges with their ground state (40 atoms, 24 k-points, further k-points of its own for the field's response): 1.7 min on 16 vCPUs (AMD EPYC).", "pydefect, finite-size charge corrections, 17 runs: 2 to 4 s each on 4 vCPUs (AMD EPYC), summing to 55 s.", "Its runs, timed or not, include those on the perfect crystal, and any on an element, but not those behind its hull of competing phases."]}}